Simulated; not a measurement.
{"formula": "Cu2GaTeSe2", "space_group": "Cc", "property": "band gap", "method": {"name": "HSE06, without phonons or spin–orbit coupling, but for the values that name the coupling", "program": "dft", "known_error": "In our tests HSE06 closed several narrow gaps, of up to 0.3 eV, and an optical one of 0.75 eV. A zero can also be false where the real crystal has a lower symmetry."}, "notes": ["The calculation keeps the crystal's symmetry, so it could miss a gap that needs orbitals or charges to order, or atoms to pair."], "values": {"band_gap_eV": 0.0, "band_gap_with_spin_orbit_eV": 0.0}, "structure": {"cell": {"a": 7.003, "b": 12.086, "c": 6.85, "beta": 108.53}, "sites": [["Cu", "4a", 0, 0.0934, 0], ["Cu", "4a", 0.0018, 0.2586, 0.4775], ["Ga", "4a", 0.4869, 0.085, 0.49], ["Te", "4a", 0.3794, 0.4149, 0.1115], ["Se", "4a", 0.3641, 0.0853, 0.1097], ["Se", "4a", 0.3628, 0.2489, 0.6117]], "relaxed_in": "r²SCAN", "starting_structure": "a calculated one from the Open Quantum Materials Database"}, "ground_state": {"method": "r²SCAN", "program": "dft", "energy_above_hull_meV_per_atom": 26, "band_gap_eV": 0.0, "band_gap_with_spin_orbit_eV": 0.0, "magnetic_order": "none"}, "notes_on_the_results": {"notes": ["When HSE06 is made self-consistent with spin–orbit coupling, there is still no gap."]}, "run_times": {"this_property": ["HSE06 single point with band energies (12 atoms, 4×4×4 k-mesh, bands at 5 k-points): 2.6 min on 16 vCPUs (Intel Xeon).", "HSE06 single point (12 atoms, 4×4×4 k-mesh): 1.8 min on 16 vCPUs (Intel Xeon).", "r²SCAN+SOC single point with band energies (12 atoms, 96 k-points, with a search for the band edges over many further k-points): 82 s on 16 vCPUs (Intel Xeon).", "HSE06+SOC single point (12 atoms, 4×4×4 k-mesh): 7.2 min on 32 vCPUs (Intel Xeon).", "Together these used 5.4 vCPU-hours."]}}